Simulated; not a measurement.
{"formula": "VRu", "space_group": "Pm-3m", "property": "magnetic moments under pressure", "method": {"name": "r²SCAN, from cells of slightly less and more volume with the shape and atoms relaxed, at 0 K", "program": "dft", "known_error": "In our tests of r²SCAN on three strongly magnetic metals, the net moment's fall with pressure was within 12% of the measured one in two of them, but three times too small in YFe₂, and in 29 crystals whose d ln m/d ln V was 1 or more, another meta-GGA found no magnetic order in half, and typically differed by a factor of two in the rest."}, "notes": ["The remaining notes are on the crystal's structure and ground state.", "A real form can lie above another if it is made at high pressure or temperature. DFT can also misrank two forms, as r²SCAN puts rutile above anatase, and hcp Co above bcc.", "r²SCAN can give a metal moments that are too large, or that the real one lacks, and can choose the wrong order."], "values": {"log_moment_slope_with_log_volume": 3.39, "hydrostatic_bulk_modulus_GPa": 247}, "structure": {"cell": {"a": 2.997}, "sites": [["V", "1a", 0, 0, 0], ["Ru", "1b", 0.5, 0.5, 0.5]], "relaxed_in": "r²SCAN", "starting_structure": "a calculated one from the Materials Project"}, "ground_state": {"method": "r²SCAN", "program": "dft", "energy_above_hull_meV_per_atom": 16, "magnetic_order": "ferromagnetic"}, "notes_on_the_results": {"notes": ["With 2% less and more volume (steps of 0.02 in ln V), and the shape and atoms relaxed, in the same magnetic order, the pressure changes by +5.19 and −4.71 GPa, which is a bulk modulus of 247 GPa.", "The integral of the spin density's size, which is 0.64 μB per atom, changes by −6.55% when squeezed and by +7.02% when stretched, so d ln m/d ln V is 3.39. The net moment changes by −0.032 and +0.031 μB per formula unit.", "The remaining notes are on the crystal's structure and ground state.", "Another structure of this formula, one from OQMD in space group Pmma, lies 6 meV per atom below the crystal."]}, "run_times": {"this_property": ["r²SCAN relaxation in a fixed cell, 3 runs (2 atoms, 8,788 k-points, spin-polarised, 1 step): 9 to 13 s each on 4 vCPUs (AMD EPYC), summing to 32 s."]}}